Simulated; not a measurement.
{"material": "amorphous Ga₂O₃", "defect": "electrons trapped by the film itself, singly and as a closed-shell pair", "method": "These results are calculated by density functional theory, in the hybrid HSE06 unless a key names another functional. The film is modelled by 6 periodic cells, with no surface, which were chosen from 8 for a low energy and a wide gap. First the learned potential PET-MAD-S 1.6 quenched them from the melt at about 50 K/ps, with springs to keep hot anions from pairing. r²SCAN then aged each by keeping whichever of over 100 local disturbances lowered it, and r²SCAN+rVV10 relaxed it to zero stress. Plain r²SCAN then relaxed its atoms once more. Each site is one cell, with the deepest trap that was found in it at each charge. A pair can lie elsewhere than a single carrier, or switch several bonds, so U needn't be one trap's. Our plane-wave PAW DFT code relaxed each charge at fixed volume and spin, first in r²SCAN (500 eV) from distorted starts and from the neighbouring charges' structures, and then in HSE06 (450 eV) from the best of those, at the k-point (¼, ¼, ¼), with Γ too for the band edges. Spin–orbit coupling and zero-point motion are left out. Charged cells have Kumagai and Oba's correction, and vertical levels that of Gake et al., both in our own code, with the film's dielectric constants from perturbation theory in r²SCAN, at Γ in one to three of its cells.", "known_error": "In our tests, mostly on vacancies, H and main-group guests in oxides and nitrides, a site's thermodynamic level in HSE06 moved by 0.05 eV in VASP at the same structures (root mean square), by 0.2 in a cell four times as large, and by 0.2 with 60% more starts, which moved a mean of six sites by 0.1. Most hardly moved, and a few by 1 eV or more. Those starts moved HSE06's vertical levels by 0.4 eV, and formation energies in both HSE06 and r²SCAN by 0.2, apart from two sites in Si₃N₄. Where we compared them, HSE06's gaps of such cells lay from about 1.5 eV under measured ones (SiO₂ and AlN) to about 1 over (Nb₂O₅), so whether a level near an edge is in a real film's gap isn't settled.", "check_against_measurements": "In HSE06, eleven vertical levels in amorphous oxides were 0.9 eV from measured absorption, photoemission and detrapping energies (root mean square), which misses our bar of 0.6, though an absorption also has the attraction that these leave out. The error in a change was 1.2 eV, against 2.1 for predicting none. HSE06's thermodynamic levels in two silicate glasses failed against redox potentials in melts: under 80% of pairs were in order, and changes were worse than predicting none. A melt compensates each charge and these cells don't, and the errors follow the defect's charge, by about 1 eV for each unit.", "definitions": "A level is the Fermi level at which two relaxed charges are equal in energy, whatever barrier lies between them. A vertical level keeps the atoms of its first charge, and has no attraction between electron and hole. Each method's edges are its own highest filled and lowest empty levels of the same cell with nothing added. They can be tail states, and they and the film's own traps can lie on the miscoordinated atoms that a fast quench leaves. U is the level at which a charge gains an electron less that at which it loses one. A carrier counts as spread if under about half of it lies in a sphere of 15 atoms' volume. So small a cell can't hold a shallow, hydrogen-like state. A state with no unpaired electron is spin-restricted. Each method has its own state of each charge, which is the lowest that it found, except that one with a spread carrier has to be 0.7 eV lower to count. Charges that weren't tried can be lower, as the film itself can trap further carriers. A bond is any contact within 0.45 Å of the covalent radii's sum that no third atom bridges at over 80°. An atom's spin or share is that in its Voronoi cell.", "charges_tried": ["0", "−1", "−2"], "site": "6 of 6", "the_host_cells_atoms_by_number_of_bonds_in_r2scan": {"Ga": {"4": 22, "5": 18, "6": 2}, "O": {"2": 3, "3": 56, "4": 4}}, "structure_before_relaxing_made_from_the_r2scan_host": {"lattice_angstrom": [[10.767, -0.296, 0.068], [-0.297, 10.896, -0.041], [0.068, -0.041, 10.843]], "positions_angstrom": {"Ga1": [1.14, 9.29, 4.59], "Ga2": [8.13, 7.17, 9.25], "Ga3": [4.79, 4.86, 0.23], "Ga4": [2.76, 0.01, 2.78], "Ga5": [1.93, 0.48, 8.75], "Ga6": [10.46, 2.01, 8.88], "Ga7": [9.62, 10.47, 2.36], "Ga8": [2.63, 6.65, 9.75], "Ga9": [4.43, 1.13, 6.6], "Ga10": [5.37, 4.27, 3.19], "Ga11": [-0.05, 8.77, 7.74], "Ga12": [5.37, 4.88, 6.39], "Ga13": [1.69, 6.55, 6.71], "Ga14": [8.33, 4.07, 7.97], "Ga15": [5.57, 1.28, 2.25], "Ga16": [6.08, 7.31, 3.98], "Ga17": [6.95, 11.04, 4.67], "Ga18": [4.02, 10.32, 0.0], "Ga19": [9.45, 6.31, 5.85], "Ga20": [8.25, 4.19, 0.0], "Ga21": [6.28, 8.05, 6.69], "Ga22": [5.65, 3.15, 8.64], "Ga23": [2.65, 7.14, 3.75], "Ga24": [8.39, 2.48, 2.87], "Ga25": [3.41, 2.12, 11.18], "Ga26": [9.33, 2.96, 5.45], "Ga27": [10.01, 5.32, 2.82], "Ga28": [4.48, 9.49, 4.92], "Ga29": [5.53, 7.92, 10.11], "Ga30": [7.33, 6.42, 1.52], "Ga31": [8.85, 9.33, 5.57], "Ga32": [0.51, 1.8, 3.92], "Ga33": [7.67, 0.89, 7.79], "Ga34": [1.18, 8.7, 1.13], "Ga35": [2.63, 3.78, 7.97], "Ga36": [0.85, 4.3, 10.81], "Ga37": [6.8, 9.46, 1.71], "Ga38": [7.45, 1.35, 10.71], "Ga39": [3.2, 9.1, 7.88], "Ga40": [9.34, 10.01, 10.29], "Ga41": [2.76, 3.79, 5.13], "Ga42": [2.18, 4.18, 2.38], "O43": [0.66, 10.89, 3.37], "O44": [6.39, 8.95, 4.95], "O45": [4.17, 9.08, 9.45], "O46": [4.62, 4.16, 4.86], "O47": [1.85, 3.05, 0.83], "O48": [8.11, 0.2, 9.44], "O49": [8.92, 5.49, 1.32], "O50": [6.5, -0.11, 2.95], "O51": [2.04, 2.83, 3.69], "O52": [9.03, 2.27, 7.66], "O53": [2.38, 5.37, 3.85], "O54": [0.07, 2.28, 5.57], "O55": [6.5, 7.65, 8.47], "O56": [3.31, 2.58, 6.48], "O57": [-0.04, 7.01, 7.15], "O58": [5.67, 0.92, 0.41], "O59": [4.03, 4.42, 1.88], "O60": [1.33, 8.23, 2.96], "O61": [5.92, 6.48, 5.75], "O62": [3.74, 1.43, 2.11], "O63": [6.7, 3.9, 7.17], "O64": [8.67, 10.06, 3.92], "O65": [8.17, 10.5, 0.97], "O66": [7.73, 10.59, 6.42], "O67": [5.39, 0.42, 5.21], "O68": [0.04, 0.58, 9.38], "O69": [8.01, 1.86, 4.66], "O70": [8.22, 2.55, 1.02], "O71": [10.43, 9.47, 0.98], "O72": [10.1, 3.4, 10.07], "O73": [6.35, 2.79, 2.83], "O74": [1.39, 9.46, 8.58], "O75": [2.65, 9.86, 1.26], "O76": [4.5, 3.23, 10.19], "O77": [6.45, 5.7, 3.11], "O78": [9.35, 8.56, 9.07], "O79": [8.32, 7.74, 6.36], "O80": [4.35, 6.46, 10.46], "O81": [1.32, 7.36, -0.02], "O82": [1.92, 4.76, 6.51], "O83": [9.19, 4.58, 6.39], "O84": [7.26, 7.95, 2.61], "O85": [0.71, 5.12, 1.68], "O86": [3.22, 0.03, 7.41], "O87": [4.56, 8.86, 6.66], "O88": [2.82, 10.2, 4.4], "O89": [4.4, 4.49, 7.96], "O90": [2.01, 4.9, 9.48], "O91": [1.53, 2.37, 8.52], "O92": [10.02, 1.42, 2.63], "O93": [5.3, 9.14, 0.75], "O94": [4.32, 7.93, 3.7], "O95": [5.84, 1.42, 7.87], "O96": [7.25, 7.6, 0.01], "O97": [9.37, 3.82, 3.69], "O98": [3.19, 0.66, 10.14], "O99": [7.31, 2.98, 9.57], "O100": [10.65, 9.31, 6.05], "O101": [2.78, 7.21, 8.01], "O102": [6.56, 5.01, 0.49], "O103": [8.53, 5.39, 9.23], "O104": [2.04, 7.79, 5.41], "O105": [9.96, 6.56, 4.15]}}, "gap_in_hse06_ev": 3.7, "gap_in_r2scan_ev": 2.48, "levels": [{"charges": "0/−1", "above_valence_edge_in_hse06_ev": null, "below_conduction_edge_in_hse06_ev": null, "notes_on_hse06": ["Here there is no value, as a carrier is spread over the cell at charge −1."]}, {"charges": "−1/−2", "above_valence_edge_in_hse06_ev": null, "below_conduction_edge_in_hse06_ev": null, "notes_on_hse06": ["Here there is no value, as a carrier is spread over the cell at charge −1."]}, {"charges": "0/−2", "above_valence_edge_in_hse06_ev": 4.05, "below_conduction_edge_in_hse06_ev": -0.35, "above_valence_edge_in_r2scan_ev": 3.12, "notes_on_hse06": ["Here it lies above the conduction edge, so charge −2 is at best metastable."]}], "vertical_levels": [{"from_charge": "−2", "to_charge": "−1", "above_valence_edge_in_hse06_ev": 1.4, "below_conduction_edge_in_hse06_ev": 2.29}], "states_in_hse06": [{"charge": "0", "unpaired_electrons": 0, "lowest_of_the_charges_tried_at_fermi_levels": "throughout the gap", "unpaired_electrons_tried_in_either_method": [0], "starts": {"HSE06": 1, "r²SCAN": 1}, "largest_force_ev_per_angstrom": 0.028}, {"charge": "−1", "unpaired_electrons": 1, "carriers": "some spread over the cell", "atoms_with_most_spin": [{"atom": "Ga1", "spin": 0.03, "bonds": "O at 1.90, O at 1.92, O at 1.93, O at 1.96, O at 2.07 Å"}], "unpaired_electrons_tried_in_either_method": [1], "starts": {"HSE06": 6, "r²SCAN": 12}, "largest_force_ev_per_angstrom": 0.01}, {"charge": "−2", "unpaired_electrons": 0, "carriers": "bound", "correction_included_in_hse06_ev": 0.47, "shortest_new_or_shortened_unbridged_contacts_between_the_films_cations": ["Ga4–Ga32 at 2.36 Å"], "trapped_pairs": [{"what": "a pair of electrons", "mainly_on": [{"atom": "Ga4", "share": 0.25, "bonds": "O at 1.81, O at 1.90, O at 1.95, Ga at 2.36 Å"}, {"atom": "Ga32", "share": 0.22, "bonds": "O at 1.82, O at 1.91, O at 1.93, Ga at 2.36 Å"}, {"atom": "O88", "share": 0.11, "bonds": "Ga at 1.78, Ga at 1.81 Å"}]}], "unpaired_electrons_tried_in_either_method": [0], "starts": {"HSE06": 1, "r²SCAN": 25}, "largest_force_ev_per_angstrom": 0.008, "relaxed_positions_of_atoms_that_moved_over_0.15_angstrom": {"Ga1": [0.3, 8.4, 4.27], "Ga2": [8.02, 7.03, 9.04], "Ga4": [2.43, 0.16, 2.79], "Ga7": [9.28, 10.39, 2.39], "Ga8": [2.67, 6.77, 9.59], "Ga10": [5.53, 4.16, 3.16], "Ga11": [-0.17, 8.68, 7.81], "Ga14": [8.46, 4.42, 7.73], "Ga15": [5.36, 1.18, 2.3], "Ga16": [6.18, 7.17, 4.08], "Ga17": [6.91, 11.69, 4.92], "Ga19": [9.57, 6.39, 6.09], "Ga21": [5.97, 7.97, 6.72], "Ga23": [2.8, 7.37, 3.71], "Ga24": [8.6, 2.47, 2.89], "Ga26": [9.75, 2.97, 5.37], "Ga28": [4.43, 9.8, 4.54], "Ga31": [8.56, 9.52, 5.19], "Ga32": [0.81, 1.59, 3.74], "Ga33": [7.77, 1.04, 7.91], "Ga34": [1.09, 8.76, 1.0], "Ga36": [0.93, 4.48, 10.78], "Ga37": [6.49, 9.45, 1.86], "Ga38": [7.4, 1.23, 10.87], "Ga39": [3.23, 9.24, 7.71], "Ga41": [2.89, 3.91, 5.06], "Ga42": [2.28, 4.39, 2.38], "O43": [-0.79, 9.75, 3.77], "O44": [7.1, 8.33, 5.28], "O46": [4.77, 3.99, 4.84], "O47": [1.92, 3.28, 0.81], "O50": [5.65, -0.47, 2.99], "O51": [1.91, 3.17, 3.71], "O52": [9.1, 2.39, 7.78], "O53": [2.67, 5.57, 3.83], "O54": [0.12, 1.9, 5.39], "O55": [6.37, 7.86, 8.45], "O57": [0.15, 6.9, 7.38], "O58": [5.6, 0.8, 0.48], "O60": [1.31, 7.99, 2.71], "O61": [5.47, 6.44, 5.81], "O62": [3.61, 1.55, 2.08], "O64": [7.78, 10.55, 3.76], "O65": [7.89, 10.44, 1.04], "O66": [7.73, 10.84, 6.4], "O67": [5.39, 0.68, 5.18], "O69": [8.08, 2.36, 4.75], "O71": [10.26, 9.48, 0.95], "O72": [10.18, 3.4, 10.25], "O73": [6.37, 2.56, 2.88], "O74": [1.32, 9.58, 8.22], "O75": [2.5, 9.94, 1.26], "O77": [6.63, 5.6, 3.24], "O79": [8.13, 6.4, 7.2], "O81": [1.29, 7.6, -0.34], "O82": [2.06, 4.84, 6.46], "O83": [9.68, 4.5, 6.33], "O85": [0.86, 5.39, 1.61], "O86": [3.3, 0.18, 7.48], "O87": [4.58, 9.13, 6.36], "O88": [2.71, 10.13, 4.21], "O90": [2.0, 5.02, 9.37], "O92": [10.03, 1.25, 2.68], "O93": [5.16, 9.04, 0.69], "O94": [4.52, 8.0, 3.74], "O96": [7.15, 7.41, -0.11], "O97": [9.76, 3.77, 3.58], "O99": [7.25, 2.78, 9.74], "O100": [9.86, 8.5, 6.14], "O101": [2.98, 7.32, 7.84], "O102": [6.56, 4.88, 0.65], "O103": [8.5, 5.22, 9.38], "O104": [1.79, 7.8, 5.26]}}]}